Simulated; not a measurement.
{"step": "Si3H8* + F* → SiH3SiH2SiH2* + HF*", "covered_by": "F*, 24 in the cell, or 15.7 a nm²", "face": "TaSi₂(10-12)", "about": "Part of a network of reactions for the thermal atomic layer deposition of TaSi2 on itself. The slab was cut from the crystal at rev-vdW-DF2's lattice (a = 4.800, c = 6.586 Å), and is 7.6 Å thick, with its lowest 52% of atoms held and Si outermost. In rev-vdW-DF2 it had the lowest surface energy of 24 endings of 6 low-index faces that aren't polar, each in its smallest cell, at chemical potentials midway between those of the film's equilibria with its two neighbouring solids. In rev-vdW-DF2's tests of this slab with Cl, CO and an adatom, a finer k-mesh than the energies' moved an energy of adsorption by up to 0.009 eV (0.6%), a wider cell (where the site was the same) by 0.01 eV (0.7%), and more held layers by 0.06 eV (3.8%), where the percentages are of those energies' mean size.", "method": "Plane-wave PAW DFT in our DFT code. rev-vdW-DF2 made the structures and vibrations, from starts that learned potentials proposed, and r²SCAN+rVV10, optB88-vdW and RPBE are single points on those structures. optB88-vdW is close kin to rev-vdW-DF2, so their agreement shows little. RPBE has no dispersion, so it binds large fragments too weakly, to the slab and to each other. A star marks what is adsorbed. Energies are electronic, with no zero-point energy unless they say so. PET-MAD ran with D3 dispersion. The slab is Ta27Si60, with its lowest 45 atoms held, in a cell of 1.53 nm² by 30 Å, with a dipole correction. Its k-mesh is 2×2 shifted for structures and 3×3 shifted for energies, which are extrapolated from a Gaussian smearing of 0.2 eV. Each energy had a search for lower electronic states. rev-vdW-DF2's also tested for a magnet, and the other methods have spin only where it found one. In a bond or a structure the slab's atoms are marked (s) and the layer's (l), and z is from the slab's highest atom under the layer alone. Atoms count as bonded within 1.22 times the sum of their covalent radii plus 0.1 Å, and hollows of different stacking aren't told apart. Wavenumbers are with the slab held still, so by the reduced mass the stretch of a bond to one of its atoms is too low, by up to about half where that atom is much the lighter. The layer is held still too, so the stretch of a heavy atom's bond to one of its light atoms can be several times too low. The layer's copies are spectators, and whatever the equation names is added to them. Every structure has that same count, which stay whole on the slab but are arranged anew, and its energy is taken against the layer alone, as its own search arranged it, which needn't be the lowest way. What is added can squeeze the spectators into the rest of a small cell, which can cost more than on a wide face at this coverage. Only a metal atom that is added, bare or in a complex, may bond to spectators, and not if one of its ligands is their like. Any other bond to one counts as another species, and so as another step. Whether such a layer would form, or last at a process's temperature, isn't tested here. Each reactant and product is at its lowest found, in a cell of its own with the whole layer. But Si3H8* was sought by landing the free molecule, so a lower form may lie behind a barrier. A path may pass through such a form, and the values still count from the given one.", "the_layer_alone_in_rev-vdW-DF2": {"copies_by_their_bonds": {"F to 1 Si": 12, "F to 1 Si and 1 Ta": 11, "F to 2 Si": 1}, "it_rebuilds_the_face": "It moves atoms of the slab by up to about 1.8 Å."}, "search": "The learned potential PET-MAD began 18 scans and 40 guesses with the bonds half made, tried tops in 112 further arrangements of the spectators, and refined the lowest. Another search began from a low pose of Si3H8* that DFT had relaxed. DFT tried only the lowest few paths, and a lower one may exist. Moves between sites, of the spectators too, are taken to be faster than the step.", "known_errors": ["Against 15 barriers of small molecules on Ru, Rh, Ir and NiAl, derived from measurements (three are those of functionals that match molecular beams, one of them RPBE), the mean absolute error was 0.41 eV (46% of the mean size) in rev-vdW-DF2, 0.50 (55%) in r²SCAN+rVV10, 0.35 (39%) in optB88-vdW and 0.16 (18%) in RPBE. On average rev-vdW-DF2 put the 7 from the gas 0.56 eV (77%) too low, the 5 splittings on the surface 0.29 eV (31%) too low and the 3 recombinations 0.28 eV (22%) too high. In rev-vdW-DF2, 29 differences between them of over 0.2 eV (0.87 on average) were 58% off, and 86% had the right sign. So rev-vdW-DF2 missed our pass mark (0.2 eV and 25%, with differences under 50% off and 85% right in sign). RPBE met it. Trends between faces are barely tested. No measured case had a halogen, a precursor or a large ligand, or was on Mo or a silicide.", "That check is of clean faces. Among spectators only two values were checked, water's binding among O on Ru and CO's barrier to burning among O on Rh (with 0.44 of a layer, against the measured 0.5), and the mean absolute error was 0.18 eV (20% of the mean size) in rev-vdW-DF2, 0.33 (37%) in r²SCAN+rVV10, 0.18 (21%) in optB88-vdW and 0.27 (30%) in RPBE. These are too few for a pass.", "A lower arrangement may exist. A fragment that is no step's reactant has seldom had such a start.", "Of 161 random states and tops on covered faces, a search twice as long from another seed found one lower by over 0.1 eV for 29 (18%), by 1.12 eV at most, and only a higher one for 25. It found one for 1 of the 2 that had none.", "In 14 random cases with no spin in the narrower cells, VASP's r²SCAN+rVV10 gave the saddles' heights over their two ends within 0.008 eV of this program's on average (1.0% of their mean size), and 0.04 eV at worst."], "outcome": "The top is a saddle that was converged on DFT's forces, with a negative curvature along its mode. DFT relaxations from its two sides gave the structures before and after it. Those could stop at 0.05 eV/Å, so either may be a shelf and no true minimum.", "top_above_the_reactants_eV": {"covered": {"rev-vdW-DF2": 3.45, "r²SCAN+rVV10": 3.74, "optB88-vdW": 3.59, "RPBE": 3.68, "range": "0.29 eV, 8% of their mean size (0.29 eV without RPBE)"}}, "top_above_the_products_eV": {"covered": {"r²SCAN+rVV10": 1.84, "optB88-vdW": 1.89, "RPBE": 2.3}}, "reaction_energy_eV": {"covered": {"r²SCAN+rVV10": 1.91, "optB88-vdW": 1.7, "signs": "agree"}, "clean": {"rev-vdW-DF2": 0.34, "r²SCAN+rVV10": 0.33, "optB88-vdW": 0.53, "RPBE": 0.47}}, "rates": {"about": "By transition-state theory, at kT/h over the highest in free energy of the top and the two sides, with no tunnelling, diffusion or count of equivalent paths. Where two fragments meet, a constant is per site, and is to be multiplied by both coverages. The adsorbate's atoms vibrate harmonically on a rigid slab, with imaginary modes and those under 50 cm⁻¹ raised to that, which understates the entropy of what is loosely bound. They leave out the layer's own vibrations and the entropy of its arrangements.", "°C": [200, 300, 400], "forward": {"rev-vdW-DF2_zero_point_change_to_the_top_eV": -0.09, "rev-vdW-DF2_prefactor_over_the_top_at_300_°C_per_s": "2.0e+12", "log10_rate_constant_per_s": {"rev-vdW-DF2": [-23.5, -17.3, -12.8], "r²SCAN+rVV10": [-26.7, -19.8, -15.0], "optB88-vdW": [-25.0, -18.5, -13.9], "RPBE": [-26.0, -19.2, -14.5], "range": [3.2, 2.5, 2.2], "range_without_RPBE": [3.2, 2.5, 2.2]}}, "backward": {"rev-vdW-DF2_zero_point_change_to_the_top_eV": -0.14, "rev-vdW-DF2_prefactor_over_the_top_at_300_°C_per_s": "2.7e+11", "log10_rate_constant_per_s": {"rev-vdW-DF2": [-7.5, -4.2, -1.9], "r²SCAN+rVV10": [-6.7, -3.5, -1.3], "optB88-vdW": [-7.2, -4.0, -1.7], "RPBE": [-11.6, -7.6, -4.8], "range": [4.9, 4.1, 3.5], "range_without_RPBE": [0.8, 0.7, 0.6]}}}, "in_rev-vdW-DF2": {"apart": {"Si3H8*": "no bond to the slab", "F*": "F to 1 Si", "HF*": "no bond to the slab", "SiH3SiH2SiH2*": "Si to 1 Si"}, "along_the_path": {"before": {"eV_against_the_top_on_the_structures_mesh": -1.81, "parting_Si1–H3_Å": 1.58, "forming_H3–F12_Å": 4.31, "bonded": "F to 2 Ta"}, "top": {"eV_against_the_top_on_the_structures_mesh": 0.0, "parting_Si1–H3_Å": 1.83, "forming_H3–F12_Å": 1.19, "bonded": "Si to 1 Si; F to 1 Ta"}, "after": {"eV_against_the_top_on_the_structures_mesh": -1.13, "parting_Si1–H3_Å": 4.0, "forming_H3–F12_Å": 0.94, "bonded": "Si to 1 Si"}}, "at_the_top": {"bonds_to_the_slab_Å": {"Si1–Si(s)": [2.56], "F12–Ta(s)": [2.12]}, "own_bonds_Å": {"Si1–H2": 1.49, "Si1–H3": 1.83, "Si1–H4": 1.49, "Si1–Si5": 2.37, "Si5–H6": 1.49, "Si5–H7": 1.49, "Si5–Si8": 2.35, "Si8–H9": 1.49, "Si8–H10": 1.49, "Si8–H11": 1.49, "H3–F12": 1.19}, "bader_charge_e": -0.07, "bader_charges_e": {"Si1": 1.25, "Si5": 1.36, "Si8": 2.06, "F12": -0.66}, "work_function_eV": {"the_layer_alone": 6.37, "with_it": 5.67}, "wavenumbers_cm-1": "920i 30 38 72 79 98 105 150 201 273 325 347 373 405 428 439 486 496 593 629 660 698 745 838 888 896 910 918 940 2152 2158 2167 2171 2180 2185 2200", "to_the_nearest_spectators_Å": ["F12–F(l) 2.27", "H2–F(l) 2.37", "F12–F(l) 2.43"], "structure_Å": "Si1 0.00 0.00 0.70; H2 -1.46 0.17 0.44; H3 1.47 0.57 -0.23; H4 0.30 -1.40 1.11; Si5 0.78 1.67 2.18; H6 1.00 2.89 1.35; H7 2.09 1.19 2.72; Si8 -0.89 1.97 3.81; H9 -2.17 2.29 3.12; H10 -0.51 3.07 4.74; H11 -1.04 0.69 4.57; F12 2.61 0.82 -0.49; Si(s) 0.34 0.26 -1.83; Ta(s) 2.81 1.35 -2.54; F(l) 3.05 2.97 -1.10; F(l) -2.81 0.47 -1.48; F(l) 4.85 -0.12 -0.56"}}, "notes": ["Si3H8* is bound differently on the clean face (Si to 1 Si and 2 Ta; H to 1 Ta (×2)), so the two faces' values are of unlike states.", "The clean face's top is no saddle."], "doubts": ["Some of these results are doubtful; see the notes after them."], "notes_on_the_results": {"doubts": ["Si3H8*, with the layer, moves an atom of the slab by about 2.37 Å, so it doesn't simply lie on the face as that was cut.", "In rev-vdW-DF2 1 of 7 starts of Si3H8* didn't stay as they were. The lowest of those moved an atom of the surface by 2.5 Å, 0.25 eV above the given state.", "On PET-MAD 44 of 112 starts of Si3H8* broke up, so it may split where it reaches the slab, as most of those starts put it in a ready hole in the layer. Its state is only the lowest that stayed whole.", "In rev-vdW-DF2 3 of 4 starts of Si3H8* on the clean face didn't stay as they were. The lowest of those became SiH3SiH2* + SiH2* + H*, 0.81 eV below the given state, which may be short-lived.", "On PET-MAD 12 of 48 starts of Si3H8* on the clean face broke up, so it may split as it lands. Its state is only the lowest that stayed whole.", "F*, with the layer, moves an atom of the slab by about 1.83 Å, so it doesn't simply lie on the face as that was cut.", "HF*, with the layer, moves an atom of the slab by about 1.97 Å, so it doesn't simply lie on the face as that was cut.", "SiH3SiH2SiH2*, with the layer, moves an atom of the slab by about 1.84 Å, so it doesn't simply lie on the face as that was cut.", "In rev-vdW-DF2 1 of 4 starts of SiH3SiH2SiH2* on the clean face didn't stay as they were. The lowest of those became SiH3SiHSiH* + 2 H*, 0.05 eV above the given state, which may be short-lived.", "The top, with the layer, moves an atom of the slab by about 1.84 Å, so it doesn't simply lie on the face as that was cut."]}, "run_times": ["a search for a fragment's layers with the learned potential PET-MAD (123 atoms): 4,101 s on 16 vCPUs (AMD EPYC).", "anneals by molecular dynamics, and relaxations with a learned potential, and not DFT (111 atoms): 147 s on one shared H100.", "relaxations with a learned potential, and not DFT (111 atoms): 2 s on one shared H100.", "rev-vdW-DF2 relaxation of a slab in our DFT code, 5 runs (111 atoms): 88 to 722 s each on 16 vCPUs (AMD EPYC, Intel Xeon).", "rev-vdW-DF2 single point on a slab in our DFT code, with a search for lower electronic states, 4 runs (111 to 123 atoms): 49 to 891 s each on 16 vCPUs (AMD EPYC, Intel Xeon).", "a search for a fragment's poses with the learned potential PET-MAD (98 atoms): 548 s on 16 vCPUs (AMD EPYC).", "a search for a step's saddles with the learned potential PET-MAD, 3 runs (99 to 123 atoms): 2,786 to 5,949 s each on 16 vCPUs (AMD EPYC, Intel Xeon).", "a search for a fragment's poses among spectators with the learned potential PET-MAD (122 atoms): 2,505 s on 16 vCPUs (AMD EPYC).", "rev-vdW-DF2 search for a saddle and its ends in our DFT code, with the learned potential PET-MAD choosing the steps, 2 runs (123 atoms): 11,451 to 12,353 s each on 16 vCPUs (Intel Xeon).", "r²SCAN+rVV10 single point on a slab in our DFT code, with a search for lower electronic states, 2 runs (111 to 123 atoms): 467 to 625 s each on 16 vCPUs (Intel Xeon).", "optB88-vdW single point on a slab in our DFT code, with a search for lower electronic states, 2 runs (111 to 123 atoms): 323 to 346 s each on 16 vCPUs (Intel Xeon).", "RPBE single point on a slab in our DFT code, with a search for lower electronic states, 2 runs (111 to 123 atoms): 63 to 186 s each on 16 vCPUs (AMD EPYC, Intel Xeon).", "rev-vdW-DF2 relaxation of a held top in our DFT code, with the learned potential PET-MAD choosing the steps (123 atoms): 346 s on 16 vCPUs (Intel Xeon).", "rev-vdW-DF2 force constants of an adsorbate by finite differences in our DFT code, 2 runs (123 atoms): 1,589 to 1,958 s each on 16 vCPUs (Intel Xeon)."]}